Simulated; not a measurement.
{"formula": "Y2Cu3Si", "space_group": "Fmmm", "property": "orbital make-up of the electronic states", "method": {"name": "r²SCAN, with Löwdin's projections of the states", "program": "our DFT code", "known_error": "In our tests on 61 crystals, our DFT code and VASP agreed within 0.05 eV on a centre and 1 point on a share nine times in ten, but another choice of orbitals often changes a share by 10 to 60% of itself, and typically moves a centre by 0.1 eV, or by 0.3 for an early metal's d and 0.7 for a metal's p."}, "notes": ["Our DFT code projects the states on free atoms' orbitals, made orthogonal by Löwdin's method, and our own script averages over energy, so counts and shares are approximate.", "A shell's centre is the mean energy of the middle 80% of its filled states, over all its element's atoms, and its marks are the means around their 10% and 90% points. Its count includes its share of the bonds, so a formally empty shell has one too.", "Energies are from the Fermi level, and states are counted down to −12 eV, or −17 for Y 4d and Si 3p. A shell may have gaps between its marks, so its centre is a mean and needn't be a level. Weight in a distant band can pull a mark far out, and the centre too.", "Densities of states are of both spins, and are converged to about 5%, except beside narrow peaks and in dips. Those at the Fermi level are averaged over about 0.1 eV, so beside a steep edge they take in its tail.", "The rest of the states lies in shells that aren't named, such as most elements' outer s, or in no orbital, as between the atoms. Most metals' empty p shells aren't projected on, so their neighbours' counts and shares take in part of that weight.", "The d shell of Y is wide enough to take in part of the neighbours' states, so its weight in the filled states and at the Fermi level can be too high."], "values": {"filled_shells": {"Y 4d": {"electrons_per_atom": 2.2, "centre_eV": -2.39, "lower_mark_eV": -5.6, "upper_mark_eV": -0.3}, "Cu 3d": {"electrons_per_atom": 9.7, "centre_eV": -3.29, "lower_mark_eV": -4.0, "upper_mark_eV": -2.4}, "Si 3p": {"electrons_per_atom": 3.4, "centre_eV": -2.69, "lower_mark_eV": -5.1, "upper_mark_eV": -0.7}}, "states_at_the_fermi_level_per_eV_per_atom": 0.65, "mean_states_per_eV_per_atom_in_ranges_from_the_fermi_level": {"−1.5 to 0 eV": 0.54, "−0.3 to 0 eV": 0.52, "0 to 0.3 eV": 0.75, "0 to 1.5 eV": 0.57}, "shares_at_the_fermi_level_percent": {"Y 4d": 52, "Si 3p": 12, "Cu 3d": 9, "the rest": 27}, "states_at_the_fermi_level_per_eV_per_atom_of_its_element": {"Y 4d": 1.02, "Cu 3d": 0.12, "Si 3p": 0.46}}, "structure": {"cell": {"a": 7.318, "b": 8.388, "c": 14.402}, "sites": [["Y", "8f", 0.25, 0.25, 0.25], ["Y", "8g", 0.2389, 0, 0], ["Cu", "8i", 0, 0, 0.1699], ["Cu", "16m", 0, 0.2444, 0.4154], ["Si", "8i", 0, 0, 0.3353]], "relaxed_in": "r²SCAN", "starting_structure": "a calculated one from the Alexandria database"}, "ground_state": {"method": "r²SCAN", "program": "our DFT code", "energy_above_hull_meV_per_atom": 42, "magnetic_order": "none"}, "notes_on_the_results": {"notes": ["Within 1.5 eV of the Fermi level the density of states, per eV and atom and averaged over about 0.1 eV, is highest (0.79) at +0.15 eV. Within 1.5 eV of the Fermi level it is lowest (0.36) at −0.50 eV."]}, "run_times": {"this_property": ["Our DFT code, r²SCAN single point with density of states (12 atoms, 7×7×7 k-mesh, 13×13×13 k-mesh for the density of states): 42 s on 16 vCPUs (AMD EPYC)."]}}